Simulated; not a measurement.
{"step": "CH3C(O)NCH2* + O* → CH3C(O)NCH* + OH*", "face": "Cu(111)", "about": "Part of a network of reactions for the thermal atomic layer deposition of Cu on itself. The slab was cut from the crystal at rev-vdW-DF2's lattice (a = 3.608 Å), and is 6.2 Å thick, with its lowest 50% of atoms held. In rev-vdW-DF2's tests of this slab with Cl, CO and an adatom, a finer k-mesh than the energies' moved an energy of adsorption by up to 0.02 eV (1.4%), a wider cell (where the site was the same) by 0.03 eV (2.2%), and more held layers by 0.04 eV (3.0%), where the percentages are of those energies' mean size.", "method": "Plane-wave PAW DFT in our DFT code. rev-vdW-DF2 made the structures and vibrations, from starts that learned potentials proposed, and r²SCAN+rVV10, optB88-vdW and RPBE are single points on those structures. optB88-vdW is close kin to rev-vdW-DF2, so their agreement shows little, and RPBE has no dispersion, so it binds large fragments too weakly. A star marks what is adsorbed. Each fragment is alone in its cell on a clean face, where a film that grows is crowded and rough. Energies are electronic, with no zero-point energy unless they say so. The slab is Cu64, with its lowest 32 atoms held, in a cell of 0.90 nm² by 25 Å, with a dipole correction. Its k-mesh is 2×2 shifted for structures and 4×4 shifted for energies, which are extrapolated from a Gaussian smearing of 0.2 eV. Each energy had a search for lower electronic states. rev-vdW-DF2's also tested for a magnet, and the other methods have spin only where it found one. Wavenumbers are with the slab held still, so by the reduced mass the stretch of a bond to one of its atoms is too low, by up to about half where that atom is much the lighter. Reactants and products are each at their lowest found, and apart, from runs that aren't among those timed here. Atoms count as bonded within 1.22 times the sum of their covalent radii plus 0.1 Å, and hollows of different stacking aren't told apart.", "search": "The learned potential PET-MAD began 18 scans and 40 guesses with the bonds half made, and refined the lowest, which it also tried at 24 other places. Another learned potential climbed from 32 copies of the lowest tops. DFT tried 2 of the lowest paths, and a lower one may exist. Moves between sites and conformers are taken to be faster than the step. One calculator jumped between all these structures, which is the likely cause of any warning on its trajectory's energy.", "known_errors": ["Against 15 barriers of small molecules on Ru, Rh, Ir and NiAl, derived from measurements (three are those of functionals that match molecular beams, one of them RPBE), the mean absolute error was 0.41 eV (46% of the mean size) in rev-vdW-DF2, 0.50 (55%) in r²SCAN+rVV10, 0.35 (39%) in optB88-vdW and 0.16 (18%) in RPBE. On average rev-vdW-DF2 put the 7 from the gas 0.56 eV (77%) too low, the 5 splittings on the surface 0.29 eV (31%) too low and the 3 recombinations 0.28 eV (22%) too high. In rev-vdW-DF2, 29 differences between them of over 0.2 eV (0.87 on average) were 58% off, and 86% had the right sign. So rev-vdW-DF2 missed our pass mark (0.2 eV and 25%, with differences under 50% off and 85% right in sign). RPBE met it. Trends between faces are barely tested. No measured case had a halogen, a precursor or a large ligand, or was on Mo or a silicide.", "A random 162 steps were searched again on PET-MAD alone, about three times as hard and from another seed. In rev-vdW-DF2 its top was over 0.1 eV lower (about 14% of a typical barrier) in 24, and that much higher in 11. Only 10 of the lower ones were converged saddles that lead to the products, and those were at most 0.5 eV lower.", "As a test of the program alone, VASP made r²SCAN+rVV10 single points on the same structures for 1099 steps of smaller fragments without spin. Its barriers differed from our DFT code's by a mean 0.004 eV (0.6% of their mean size), and by at most 0.03."], "outcome": "The top is a saddle that was converged on DFT's forces, with a negative curvature along its mode. DFT relaxations from its two sides gave the structures before and after it. Those could stop at 0.05 eV/Å, so either may be a shelf and no true minimum.", "top_above_the_reactants_eV": {"rev-vdW-DF2": 0.99, "r²SCAN+rVV10": 1.1, "optB88-vdW": 1.05, "RPBE": 0.99, "range": "0.11 eV, 11% of their mean size (0.11 eV without RPBE)"}, "reaction_energy_eV": {"rev-vdW-DF2": 0.2, "r²SCAN+rVV10": 0.16, "optB88-vdW": 0.25, "RPBE": 0.23, "range": "0.09 eV, 43% of their mean size (0.09 eV without RPBE)", "signs": "agree"}, "rates": {"about": "By transition-state theory, at kT/h over the highest in free energy of the top and the two sides, with no tunnelling, diffusion or count of equivalent paths. Where two fragments meet, a constant is per site, and is to be multiplied by both coverages. The adsorbate's atoms vibrate harmonically on a rigid slab, with imaginary modes and those under 50 cm⁻¹ raised to that, which understates the entropy of what is loosely bound.", "°C": [200, 300, 400], "forward": {"rev-vdW-DF2_zero_point_change_to_the_top_eV": -0.16, "rev-vdW-DF2_prefactor_over_the_top_at_300_°C_per_s": "1.4e+13", "log10_rate_constant_per_s": {"rev-vdW-DF2": [4.2, 5.8, 7.0], "r²SCAN+rVV10": [3.1, 4.9, 6.2], "optB88-vdW": [3.6, 5.3, 6.6], "RPBE": [4.3, 5.9, 7.0], "range": [1.2, 1.0, 0.8], "range_without_RPBE": [1.1, 0.9, 0.8]}}, "backward": {"rev-vdW-DF2_zero_point_change_to_the_top_eV": -0.11, "rev-vdW-DF2_prefactor_over_the_top_at_300_°C_per_s": "4.2e+12", "log10_rate_constant_per_s": {"rev-vdW-DF2": [5.4, 6.7, 7.6], "r²SCAN+rVV10": [3.8, 5.4, 6.5], "optB88-vdW": [5.3, 6.6, 7.5], "RPBE": [5.7, 6.9, 7.8], "range": [1.9, 1.5, 1.3], "range_without_RPBE": [1.6, 1.3, 1.1]}}}, "in_rev-vdW-DF2": {"apart": {"CH3C(O)NCH2*": "C to 1 Cu; N to 2 Cu; O to 1 Cu", "O*": "O to 3 Cu", "CH3C(O)NCH*": "C to 2 Cu; N to 2 Cu; O to 1 Cu", "OH*": "O to 3 Cu"}, "along_the_path": {"before": {"eV_against_the_top_on_the_structures_mesh": -0.63, "parting_C1–H3_Å": 1.1, "forming_H3–O11_Å": 2.29, "bonded": "C to 1 Cu; N to 2 Cu; O to 1 Cu; O to 3 Cu"}, "top": {"eV_against_the_top_on_the_structures_mesh": 0.0, "parting_C1–H3_Å": 1.37, "forming_H3–O11_Å": 1.26, "bonded": "C to 1 Cu; N to 2 Cu; O to 1 Cu; O to 2 Cu"}, "after": {"eV_against_the_top_on_the_structures_mesh": -0.69, "parting_C1–H3_Å": 4.02, "forming_H3–O11_Å": 0.97, "bonded": "C to 2 Cu; N to 2 Cu; O to 1 Cu; O to 3 Cu"}}, "at_the_top": {"bonds_to_the_slab_Å": {"C1–Cu(s)": [2.05], "N4–Cu(s)": [2.02, 2.2], "O10–Cu(s)": [2.08], "O11–Cu(s)": [1.9, 1.92]}, "own_bonds_Å": {"C1–H3": 1.37, "C1–N4": 1.38, "N4–C5": 1.37, "C5–C6": 1.5, "C5–O10": 1.25}, "bader_charge_e": -1.37, "bader_charges_e": {"C1": 0.1, "N4": -1.17, "C5": 1.25, "C6": 0.02, "O10": -1.12, "O11": -1.0}, "work_function_eV": {"clean": 5.02, "with_it": 4.32}, "d_band_centre_of_the_bonded_atoms_when_clean_eV": -2.44, "largest_move_of_a_slab_atom_Å": 0.17, "wavenumbers_cm-1": "1458i 57 89 107 132 146 187 226 255 358 368 424 509 546 574 637 732 820 975 1004 1125 1189 1197 1277 1339 1344 1405 1424 1512 2943 2951 3008 3071", "structure_Å": "C1 0.00 0.00 1.82; H2 0.26 0.75 2.59; H3 -1.31 -0.40 1.75; N4 0.90 -1.03 1.67; C5 1.89 -1.38 2.56; C6 1.78 -0.96 3.99; H7 0.77 -1.13 4.38; H8 2.52 -1.50 4.59; H9 1.99 0.12 4.06; O10 2.87 -2.06 2.16; O11 -2.44 -0.85 1.40; Cu(s) -0.81 0.31 -0.04; Cu(s) 0.51 -2.14 0.02; Cu(s) 1.72 0.18 0.03; Cu(s) 3.09 -2.11 0.10; Cu(s) -3.41 0.19 0.11; Cu(s) -2.09 -2.16 0.07"}}, "run_times": ["a search for a fragment's poses with the learned potential PET-MAD (74 atoms): 804 s on 16 vCPUs (Intel Xeon).", "a search for a step's saddles with the learned potential PET-MAD (75 atoms): 697 s on 16 vCPUs (AMD EPYC).", "rev-vdW-DF2 search for a saddle and its ends in our DFT code, with the learned potential PET-MAD choosing the steps (75 atoms): 1,102 s on 16 vCPUs (Intel Xeon).", "rev-vdW-DF2 relaxation of a slab in our DFT code (64 atoms): 33 s on 16 vCPUs (AMD EPYC).", "rev-vdW-DF2 single point on a slab in our DFT code, with a search for lower electronic states, 3 runs (64 to 75 atoms): 22 to 529 s each on 16 vCPUs (AMD EPYC).", "r²SCAN+rVV10 single point on a slab in our DFT code, with a search for lower electronic states, 2 runs (64 to 75 atoms): 210 to 246 s each on 16 vCPUs (AMD EPYC).", "optB88-vdW single point on a slab in our DFT code, with a search for lower electronic states, 2 runs (64 to 75 atoms): 73 to 125 s each on 16 vCPUs (Intel Xeon).", "RPBE single point on a slab in our DFT code, with a search for lower electronic states, 2 runs (64 to 75 atoms): 50 to 137 s each on 16 vCPUs (AMD EPYC, Intel Xeon).", "searches for saddles and their ends with a learned potential, and not DFT (75 atoms): 19 s on one shared H100.", "rev-vdW-DF2 force constants of an adsorbate by finite differences in our DFT code, 2 runs (75 atoms): 640 to 1,333 s each on 16 vCPUs (Intel Xeon)."]}